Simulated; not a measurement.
{"formula": "CuScZrS4", "space_group": "Imma", "property": "surface energy and work function", "of": {"face": "(0 0 1)", "terminations": ["Cu, with Sc2S4 at 1.26 Å beneath it as cut", "Zr2S4, with Cu at 1.35 Å beneath it as cut"]}, "method": {"name": "r²SCAN on a slab", "program": "dft", "known_error": "In our r²SCAN tests, work functions were 0.2 eV too low on average and up to 0.7 (37 faces of 16 crystals), and five elements' mean surface energies within 21% of measurement; compounds' are untested."}, "notes": ["The surface stress is rough: in our test on one face of a metal, it went from 0.8 to 1.9 N/m with the mesh and the thickness.", "The cut breaks 3.7 Cu–S (2.32 Å), 3.7 Sc–S (2.59 Å) and 3.7 Zr–S (2.56 Å) bonds per nm², for the two new faces together.", "The slab's two sides differ, so its energy and stress are their means, and any pair of numbers is in the order of the terminations.", "The slab is bare and stoichiometric. A learned potential (PET-OMat) chose its cut and starting positions, from which r²SCAN relaxed it, with its middle held. A reconstruction may have been missed, and no other thickness was tried.", "The remaining notes are on the crystal's structure and ground state.", "r²SCAN puts Cu's and Ag's filled d levels too high, so such a compound's gap is typically 0.6 to 1.1 eV too narrow, and can close."], "caution": "Some of these results are doubtful; see the notes after them.", "values": {"mean_surface_energy_J_per_m2": 0.65, "work_function_eV": null, "mean_tensile_surface_stress_averaged_over_directions_N_per_m": 0.0, "outer_atoms_move_out_from_slab_middle_A": [{"Cu": -1.44}, {"S": {"least": 0.01, "greatest": 0.14}, "Zr": -0.15}]}, "structure": {"cell": {"a": 7.38, "b": 7.361, "c": 10.428}, "sites": [["Cu", "4e", 0, 0.25, 0.6207], ["Sc", "4a", 0, 0, 0], ["Zr", "4c", 0.25, 0.25, 0.25], ["S", "8h", 0, 0.0054, 0.2487], ["S", "8i", 0.2435, 0.25, 0.0048]], "relaxed_in": "r²SCAN", "starting_structure": "a calculated one from the Alexandria database", "slab": {"atoms": 28, "thickness_A": 10.4, "surface_cell": {"a": 7.36, "b": 7.38, "gamma": 90.0}}}, "ground_state": {"method": "r²SCAN", "program": "dft", "energy_above_hull_meV_per_atom": 0, "magnetic_order": "none"}, "notes_on_the_results": {"notes": ["The crystal has next to no gap, but the slab has one of 0.47 eV, and its Fermi level is taken at the middle of that. So its levels are unreliable, and aren't given as values.", "Relaxing moves Cu atoms by up to 1.4 Å, so the values are of a face that has rearranged, and may no longer end as it was cut.", "Another cut of this face gives 0.68 J/m², as the mean of its two sides."]}, "run_times": {"this_property": ["The learned potential PET-OMat, first guess at the structure, which DFT may not use (14 atoms): 10 s on 4 vCPUs (AMD EPYC).", "The learned potential PET-OMat, screening and relaxations of candidate slabs, 4 runs (at most 112 atoms): from 47 s (1 face) to 7.4 min (12 faces) on 16 vCPUs, summing to 12 min.", "r²SCAN relaxation in a fixed cell, 4 runs (cell with vacuum): from 35 s (28 atoms, 25 k-points, 5 steps) to 84 s (56 atoms, 15 k-points, 6 steps) on 16 vCPUs (AMD EPYC), summing to 4.2 min.", "r²SCAN single point, 8 runs: from 34 s (28 atoms, 64 k-points, cell with vacuum) to 2.0 min (28 atoms, 440 k-points) on 16 vCPUs (AMD EPYC), summing to 12 min.", "r²SCAN single point with band energies, 4 runs (cell with vacuum): from 44 s (28 atoms, 64 k-points, bands at 16 k-points) to 2.8 min (56 atoms, 32 k-points, bands at 14 k-points) on 16 vCPUs (AMD EPYC), summing to 8.6 min.", "Together these used 9.7 vCPU-hours.", "These runs were for 4 cuts of its faces together."]}}